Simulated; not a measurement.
{"material": "VNi₃ on SiGe(110)", "family": "metallic compounds on silicon and germanium", "design": {"semiconductor": "SiGe", "face": "(110)", "contact": "VNi3"}, "name": "VNi₃ on SiGe(110)", "semiconductor": "SiGe", "semiconductor_face": "(110)", "contact": "VNi3", "contact_structure": "relaxed from COD 1537762", "contact_space_group": "I4/mmm", "spin": "none, so any magnetic order is left out", "terminating_element": null, "segregated_element": null, "method": "Periodic cells of alternating semiconductor and contact, each with two interfaces and its own orientation of the contact, which takes the strain. The learned potential PET-MAD chose each cell's endings and arrangement. Our DFT code then relaxed all but the semiconductor's middle in r²SCAN (PAW, 480 eV). A barrier joins r²SCAN's Fermi level to the bulk's HSE06 band edges through the electrostatic potential in that middle, with spin–orbit coupling in the valence edge. It and the interface energy are means of the cell's two interfaces. The interface energy is against the bulk semiconductor and the strained contact, whose strain energy is the learned potential's, at the chemical potentials given, which are in the middle of any range that is left free, and against the pure element for any added atoms. That with no reservoir has each cell at the potentials that favour it least, of those that the two crystals allow. A relaxation has settled once its forces are under 0.12 eV/Å and the next step promises under 0.03 eV, or once they are under 0.35 eV/Å and two steps have gained under 0.03 eV.", "check_against_measurements": {"summary": "This method failed its comparison with measurements on such contacts. Against published barriers of 12 compound contacts on Si and Ge, half of them sputtered nitrides and most with one reading, it was 0.30 eV off (root mean square). The difference between two contacts was 0.36 eV off, which is worse than the 0.26 eV of predicting none, and had the right sign in only 7 of 18 pairs that differ by 0.2 eV or more. Three of the nitrides, including the worst miss, had an amorphous layer at the interface, which the calculation lacks, but it fails without them too. SiGe and interface energies are unchecked. So these values are this method's, and aren't known to be a real contact's.", "properties": {}}, "notes": ["every interface is clean and at 0 K; the search lets the outer 3 to 4 Å of each crystal mix, which for a reactive metal can take up most or all of the contact, as that may be only 11 Å thick", "the search is short and can miss the lowest arrangement, and the barriers have no image lowering or band bending", "the k-mesh is shifted to leave out the zone's centre, so states at a band's very edge aren't sampled; a negative barrier means that the Fermi level lies in the band, and its size is rough", "VASP supplied the band edges' small steps from the k-mesh to the true extrema, and the spin–orbit shift", "SiGe is an ordered crystal, which stands for the alloy with equal parts"], "caution": "Some of these results are doubtful; see the notes after them.", "electron_barrier_eV": 0.6, "hole_barrier_eV": 0.44, "hse06_band_gap_eV": 1.03, "interface_energy_J_per_m2": 0.17, "interface_energy_with_no_reservoir_J_per_m2": 0.42, "values_are": "means over the cells", "cells_without_a_result": 0, "barrier_standard_error_eV": 0.08, "barrier_standard_error_is": "from the 0.14 eV by which such a contact's cells usually scatter", "chemical_potentials_against_the_elements_eV": {"Si": 0.01, "Ge": 0.01, "V": -0.46, "Ni": -0.14}, "cells": [{"contact_face": "(101)", "contact_strains_percent": [0.4, -2.3], "area_angstrom2": 108.7, "formula": "Ge65Ni99Si65V24", "electron_barrier_eV": 0.67, "hole_barrier_eV": 0.37, "interface_energy_J_per_m2": 0.32, "rough_electron_barriers_at_the_semiconductors_upper_and_lower_faces_from_the_field_in_its_middle_eV": [0.62, 0.72], "k_mesh": [4, 2, 1], "largest_force_eV_per_angstrom": 0.043, "relaxation_settled": true, "thickest_mixed_layer_angstrom": 1.3, "contact_atoms": 123, "contact_atoms_over_3.6_angstrom_from_the_semiconductors": 56, "structure_from_the_learned_potential": {"lattice_angstrom": [[-7.841, 5.545, 0.0], [-3.921, -11.089, 0.0], [0.916, -7.638, 36.279]], "species": ["Ni", "Ni", "Ni", "Ni", "Ni", "Ni", "Ni", "Ni", "V", "V", "V", "V", "V", "V", "V", "V", "Ni", "Ni", "Ni", "Ni", "Ni", "Ni", "Ni", "Ni", "Ni", "Ni", "Ni", "Ni", "Ni", "Ni", "Ni", "Ni", "Ni", "Ni", "Ni", "Ni", "Ni", "Ni", "Ni", "Si", "Ni", "Si", "Si", "Si", "Si", "Ge", "Ge", "Ge", "Ge", "Ni", "Ge", "Si", "Si", "Si", "Ge", "Ge", "Si", "Ge", "Ge", "Si", "Ge", "Ge", "Ge", "Si", "Si", "Si", "Ge", "Si", "Si", "Ge", "Ge", "Si", "Si", "Si", "Si", "Si", "Ge", "Ge", "Ge", "Ge", "Ge", "Si", "Si", "Si", "Si", "Si", "Ge", "Ge", "Ge", "Ge", "Ge", "Si", "Si", "Si", "Si", "Si", "Ge", "Ge", "Ge", "Ge", "Ge", "Si", "Si", "Si", "Si", "Si", "Ge", "Ge", "Ge", "Ge", "Ge", "Si", "Si", "Si", "Si", "Si", "Ge", "Ge", "Ge", "Ge", "Ge", "Si", "Si", "Si", "Si", "Si", "Ge", "Ge", "Ge", "Ge", "Ge", "Si", "Si", "Si", "Si", "Si", "Ge", "Ge", "Ge", "Ge", "Ge", "Ge", "Si", "Si", "Si", "Ge", "Ge", "Ge", "Ge", "Si", "Si", "Ge", "Ge", "Si", "Si", "Ge", "Ge", "Si", "Si", "Si", "Ge", "Ge", "Ni", "Ge", "Ni", "Ge", "Ge", "Ge", "Si", "Si", "Si", "Si", "Si", "Ni", "Ni", "Ni", "Ni", "Ni", "Ni", "Ni", "Ni", "Ni", "Ni", "Ni", "Ni", "Ni", "Ni", "Ni", "Ni", "Ni", "Ni", "Ni", "Ni", "Ni", "Ni", "Ni", "Ni", "V", "V", "V", "V", "V", "V", "V", "V", "Ni", "Ni", "Ni", "Ni", "Ni", "Ni", "Ni", "Ni", "Ni", "Ni", "Ni", "Ni", "Ni", "Ni", "Ni", "Ni", "Ni", "Ni", "Ni", "Ni", "Ni", "Ni", "Ni", "Ni", "V", "V", "V", "V", "V", "V", "V", "V", "Ni", "Ni", "Ni", "Ni", "Ni", "Ni", "Ni", "Ni", "Ni", "Ni", "Ni", "Ni", "Ni", "Ni", "Ni", "Ni"], "cartesian_positions_angstrom": [[-9.28, 1.037, -15.74], [-4.875, -3.808, -15.734], [-5.853, 0.346, -15.739], [-6.83, 4.516, -15.744], [-2.421, -0.341, -15.736], [-8.309, -3.12, -15.715], [-7.325, -7.271, -15.717], [-3.889, -7.969, -15.708], [-4.432, -1.528, -14.967], [-5.404, 2.631, -14.94], [-0.992, -2.225, -14.934], [-5.896, -9.145, -14.917], [-10.316, -4.304, -14.907], [-7.864, -0.862, -14.902], [-3.45, -5.719, -14.89], [-6.91, -5.006, -14.876], [-7.416, 1.46, -14.232], [-2.988, -3.385, -14.229], [-3.995, 0.798, -14.209], [-0.565, 0.104, -14.202], [-6.446, -2.679, -14.186], [-8.892, -6.155, -14.155], [-5.468, -6.882, -14.13], [-9.864, -2.002, -14.112], [-7.006, 3.693, -13.416], [-5.051, -4.643, -13.388], [-9.42, 0.215, -13.346], [-6.0, -0.446, -13.322], [-7.494, -8.08, -13.334], [-2.58, -1.13, -13.33], [-4.007, -8.745, -13.311], [-8.485, -3.876, -13.303], [-4.559, -2.384, -12.555], [-10.501, -5.109, -12.501], [-2.114, 1.154, -12.455], [-1.179, -3.078, -12.339], [-5.608, 1.861, -12.325], [-7.038, -5.844, -12.296], [-3.655, -6.492, -12.199], [-3.194, -4.269, -12.162], [-7.921, -1.555, -12.117], [-7.561, 0.752, -12.119], [-6.618, -3.624, -12.104], [-4.163, 0.057, -12.102], [-0.714, -0.714, -12.091], [-9.008, -6.938, -11.872], [-5.614, -7.701, -11.812], [-9.978, -2.717, -11.779], [-2.803, -1.909, -10.982], [-7.097, 3.528, -10.95], [-5.888, -1.743, -10.742], [-3.854, -5.629, -10.062], [-7.804, -5.551, -10.011], [-7.794, -0.29, -9.914], [-5.977, 1.457, -9.902], [-5.782, -9.691, -9.91], [-11.648, -5.609, -9.837], [-1.84, -4.193, -9.817], [-9.754, -4.151, -9.762], [-3.899, 0.096, -9.71], [-5.825, -4.237, -9.662], [-7.842, -6.937, -7.99], [-3.892, -6.894, -7.94], [-5.913, 2.795, -7.897], [-5.847, -8.287, -7.937], [-1.964, -2.765, -7.85], [-7.856, 4.166, -7.825], [-5.867, -2.785, -7.757], [-9.818, -2.78, -7.811], [-3.926, -1.373, -7.764], [-7.851, -1.44, -7.787], [-3.906, 0.036, -5.851], [-7.844, -5.596, -5.945], [-0.015, 0.014, -5.871], [-3.913, -5.565, -5.917], [-7.836, 0.016, -5.883], [-5.883, -4.202, -5.842], [-5.873, 1.406, -5.906], [-1.963, -4.158, -5.886], [-1.948, 1.432, -5.921], [-9.796, -4.182, -5.868], [-5.881, -8.317, -3.921], [-5.881, -2.772, -3.921], [-9.802, -2.772, -3.921], [-1.96, -2.772, -3.921], [-5.881, 2.772, -3.921], [-3.921, -1.386, -3.921], [-7.841, -6.931, -3.921], [-7.841, 4.158, -3.921], [-3.921, -6.931, -3.921], [-7.841, -1.386, -3.921], [-3.921, -5.545, -1.96], [-3.921, 0.0, -1.96], [-7.841, 0.0, -1.96], [-11.762, -5.545, -1.96], [-7.841, -5.545, -1.96], [-1.96, 1.386, -1.96], [-5.881, -4.158, -1.96], [-9.802, -4.158, -1.96], [-1.96, -4.158, -1.96], [-5.881, 1.386, -1.96], [-1.96, -2.772, 0.0], [-5.881, -8.317, 0.0], [-5.881, 2.772, 0.0], [-9.802, -2.772, 0.0], [-5.881, -2.772, 0.0], [-3.921, -6.931, 0.0], [-3.921, -1.386, 0.0], [-7.841, -1.386, 0.0], [-7.841, 4.158, 0.0], [-7.841, -6.931, 0.0], [-11.762, -5.545, 1.96], [-3.921, -5.545, 1.96], [-7.841, -5.545, 1.96], [-7.841, 0.0, 1.96], [-3.921, 0.0, 1.96], [-1.96, -4.158, 1.96], [-1.96, 1.386, 1.96], [-5.881, 1.386, 1.96], [-9.802, -4.158, 1.96], [-5.881, -4.158, 1.96], [-9.802, -2.772, 3.921], [-1.96, -2.772, 3.921], [-5.881, -2.772, 3.921], [-5.881, 2.772, 3.921], [-5.881, -8.317, 3.921], [-7.841, 4.158, 3.921], [-3.921, -6.931, 3.921], [-7.841, -6.931, 3.921], [-7.841, -1.386, 3.921], [-3.921, -1.386, 3.921], [-7.847, 0.04, 5.868], [0.025, -0.074, 5.948], [-3.926, -0.034, 5.911], [-7.856, -5.519, 5.848], [-3.939, -5.522, 5.906], [-9.824, -4.155, 5.862], [-1.968, -4.131, 5.93], [-5.894, -4.142, 5.893], [-5.869, 1.401, 5.919], [-1.938, 1.28, 5.784], [-7.822, -7.004, 7.702], [-9.812, -2.671, 7.742], [-5.878, -8.414, 7.666], [-5.898, -2.666, 7.794], [-3.882, -1.404, 7.902], [-4.001, -6.949, 7.843], [-7.852, -1.292, 7.844], [-7.823, 4.125, 7.997], [-1.942, -2.805, 7.965], [-5.861, 2.737, 7.949], [-9.849, -4.115, 9.61], [-1.997, 1.244, 9.608], [-7.229, -5.855, 9.687], [-7.783, 0.029, 9.884], [-5.945, -3.643, 9.955], [-5.76, 1.331, 9.937], [-3.88, -0.166, 9.997], [-7.801, 5.494, 10.042], [-4.75, -6.051, 10.009], [-1.821, -3.996, 10.103], [-6.8, -7.813, 11.014], [-7.985, -4.286, 11.03], [-3.253, -8.072, 11.072], [-3.998, -4.266, 11.055], [-8.295, 2.954, 11.894], [-3.886, -1.9, 11.901], [-7.381, -1.211, 11.898], [-4.964, 2.26, 12.121], [-5.352, -9.696, 12.142], [-2.811, -5.906, 12.217], [-9.793, -4.742, 12.248], [-6.325, -5.251, 12.322], [-7.81, 5.21, 12.323], [-5.942, -3.02, 12.336], [-4.966, -7.116, 12.388], [-3.482, 0.382, 12.526], [-8.331, -6.514, 12.555], [-6.878, 1.13, 12.572], [-9.303, -2.357, 12.6], [-2.386, -3.689, 12.657], [-3.541, -9.072, 13.33], [-6.904, -8.419, 13.358], [-5.497, -0.777, 13.4], [-1.993, -1.422, 13.426], [-6.44, 3.413, 13.424], [-4.455, -4.897, 13.499], [-8.832, -0.072, 13.499], [-7.934, -4.225, 13.539], [-4.049, -2.632, 14.245], [-5.016, 1.472, 14.265], [-8.434, 2.208, 14.268], [-7.461, -1.98, 14.271], [-3.079, -6.843, 14.285], [-1.595, 0.784, 14.3], [-6.489, -6.183, 14.336], [-9.966, -5.47, 14.337], [-8.515, -7.311, 15.012], [-3.615, -0.369, 15.006], [-7.005, 0.332, 15.017], [-6.044, -3.828, 15.015], [-5.072, -7.996, 15.028], [-2.593, -4.524, 15.029], [-8.033, 4.48, 15.045], [-9.504, -3.137, 15.049], [-3.163, 1.915, 15.817], [-2.184, -2.249, 15.82], [-3.665, -9.866, 15.829], [-6.584, 2.607, 15.833], [-5.608, -1.555, 15.821], [-9.037, -0.872, 15.84], [-4.627, -5.72, 15.845], [-8.068, -5.039, 15.856], [-3.216, -7.592, 16.62], [-8.595, 1.421, 16.612], [-10.08, -6.214, 16.65], [-7.618, -2.743, 16.599], [-5.166, 0.727, 16.617], [-6.646, -6.91, 16.641], [-4.189, -3.431, 16.592], [-1.751, 0.026, 16.634], [-2.765, -5.308, 17.398], [-8.168, 3.693, 17.414], [-9.637, -3.921, 17.396], [-7.177, -0.459, 17.397], [-4.735, 3.0, 17.414], [-6.197, -4.612, 17.388], [-3.754, -1.156, 17.401], [-5.228, -8.777, 17.398], [-2.333, -3.036, 18.19], [-3.812, -10.664, 18.196], [-9.188, -1.648, 18.186], [-6.744, 1.813, 18.202], [-8.215, -5.813, 18.196], [-5.761, -2.34, 18.183], [-3.32, 1.12, 18.193], [-4.789, -6.5, 18.191], [-4.34, -4.221, 18.968], [-1.901, -0.769, 18.998], [-3.366, -8.384, 18.972], [-8.752, 0.63, 18.983], [-6.311, 4.077, 19.001], [-7.774, -3.531, 18.97], [-5.323, -0.067, 18.984], [-6.799, -7.703, 18.995], [-2.923, -6.1, 19.749], [-8.32, 2.902, 19.798], [-9.785, -4.715, 19.746], [-7.334, -1.247, 19.753], [-4.887, 2.203, 19.798], [-6.354, -5.404, 19.742], [-3.904, -1.948, 19.773], [-5.383, -9.571, 19.762]]}, "structure_relaxed_in_r2scan": {"lattice_angstrom": [[-7.841, 5.545, 0.0], [-3.921, -11.089, 0.0], [0.917, -7.6, 36.288]], "species": ["Ni", "Ni", "Ni", "Ni", "Ni", "Ni", "Ni", "Ni", "V", "V", "V", "V", "V", "V", "V", "V", "Ni", "Ni", "Ni", "Ni", "Ni", "Ni", "Ni", "Ni", "Ni", "Ni", "Ni", "Ni", "Ni", "Ni", "Ni", "Ni", "Ni", "Ni", "Ni", "Ni", "Ni", "Ni", "Ni", "Si", "Ni", "Si", "Si", "Si", "Si", "Ge", "Ge", "Ge", "Ge", "Ni", "Ge", "Si", "Si", "Si", "Ge", "Ge", "Si", "Ge", "Ge", "Si", "Ge", "Ge", "Ge", "Si", "Si", "Si", "Ge", "Si", "Si", "Ge", "Ge", "Si", "Si", "Si", "Si", "Si", "Ge", "Ge", "Ge", "Ge", "Ge", "Si", "Si", "Si", "Si", "Si", "Ge", "Ge", "Ge", "Ge", "Ge", "Si", "Si", "Si", "Si", "Si", "Ge", "Ge", "Ge", "Ge", "Ge", "Si", "Si", "Si", "Si", "Si", "Ge", "Ge", "Ge", "Ge", "Ge", "Si", "Si", "Si", "Si", "Si", "Ge", "Ge", "Ge", "Ge", "Ge", "Si", "Si", "Si", "Si", "Si", "Ge", "Ge", "Ge", "Ge", "Ge", "Si", "Si", "Si", "Si", "Si", "Ge", "Ge", "Ge", "Ge", "Ge", "Ge", "Si", "Si", "Si", "Ge", "Ge", "Ge", "Ge", "Si", "Si", "Ge", "Ge", "Si", "Si", "Ge", "Ge", "Si", "Si", "Si", "Ge", "Ge", "Ni", "Ge", "Ni", "Ge", "Ge", "Ge", "Si", "Si", "Si", "Si", "Si", "Ni", "Ni", "Ni", "Ni", "Ni", "Ni", "Ni", "Ni", "Ni", "Ni", "Ni", "Ni", "Ni", "Ni", "Ni", "Ni", "Ni", "Ni", "Ni", "Ni", "Ni", "Ni", "Ni", "Ni", "V", "V", "V", "V", "V", "V", "V", "V", "Ni", "Ni", "Ni", "Ni", "Ni", "Ni", "Ni", "Ni", "Ni", "Ni", "Ni", "Ni", "Ni", "Ni", "Ni", "Ni", "Ni", "Ni", "Ni", "Ni", "Ni", "Ni", "Ni", "Ni", "V", "V", "V", "V", "V", "V", "V", "V", "Ni", "Ni", "Ni", "Ni", "Ni", "Ni", "Ni", "Ni", "Ni", "Ni", "Ni", "Ni", "Ni", "Ni", "Ni", "Ni"], "cartesian_positions_angstrom": [[-9.282, 1.018, -15.735], [-4.879, -3.826, -15.721], [-5.846, 0.33, -15.728], [-6.836, 4.507, -15.755], [-2.429, -0.361, -15.732], [-8.302, -3.134, -15.711], [-7.332, -7.283, -15.722], [-3.884, -7.982, -15.712], [-4.433, -1.543, -14.958], [-5.401, 2.62, -14.934], [-0.998, -2.235, -14.939], [-5.897, -9.156, -14.904], [-10.321, -4.32, -14.902], [-7.862, -0.87, -14.899], [-3.448, -5.736, -14.874], [-6.907, -5.017, -14.868], [-7.415, 1.447, -14.237], [-2.984, -3.399, -14.237], [-3.986, 0.791, -14.201], [-0.575, 0.111, -14.209], [-6.445, -2.681, -14.182], [-8.893, -6.153, -14.161], [-5.477, -6.885, -14.13], [-9.849, -2.006, -14.114], [-7.012, 3.687, -13.45], [-5.062, -4.669, -13.367], [-9.418, 0.186, -13.336], [-5.962, -0.465, -13.299], [-7.504, -8.092, -13.353], [-2.586, -1.151, -13.302], [-4.008, -8.744, -13.334], [-8.499, -3.892, -13.301], [-4.559, -2.408, -12.549], [-10.517, -5.124, -12.518], [-2.084, 1.147, -12.422], [-1.157, -3.112, -12.351], [-5.626, 1.852, -12.328], [-7.068, -5.862, -12.276], [-3.653, -6.494, -12.188], [-3.182, -4.26, -12.17], [-7.92, -1.567, -12.124], [-7.548, 0.73, -12.135], [-6.629, -3.645, -12.11], [-4.126, 0.111, -12.07], [-0.715, -0.73, -12.11], [-9.037, -6.95, -11.895], [-5.618, -7.693, -11.814], [-9.997, -2.738, -11.772], [-2.83, -1.932, -10.959], [-7.116, 3.533, -10.956], [-5.897, -1.815, -10.721], [-3.847, -5.64, -10.052], [-7.796, -5.548, -9.994], [-7.788, -0.309, -9.906], [-5.983, 1.459, -9.892], [-5.784, -9.686, -9.891], [-11.648, -5.596, -9.826], [-1.82, -4.213, -9.817], [-9.748, -4.133, -9.744], [-3.917, 0.15, -9.679], [-5.824, -4.261, -9.613], [-7.856, -6.944, -7.98], [-3.887, -6.88, -7.916], [-5.936, 2.793, -7.876], [-5.842, -8.272, -7.927], [-1.966, -2.752, -7.853], [-7.862, 4.18, -7.803], [-5.856, -2.781, -7.734], [-9.814, -2.778, -7.785], [-3.93, -1.354, -7.773], [-7.843, -1.441, -7.78], [-3.905, 0.036, -5.845], [-7.851, -5.591, -5.938], [-0.025, 0.028, -5.858], [-3.907, -5.549, -5.903], [-7.833, 0.016, -5.878], [-5.886, -4.206, -5.83], [-5.873, 1.4, -5.901], [-1.958, -4.152, -5.888], [-1.957, 1.439, -5.918], [-9.803, -4.183, -5.856], [-5.881, -8.317, -3.921], [-5.881, -2.772, -3.921], [-9.802, -2.772, -3.921], [-1.96, -2.772, -3.921], [-5.881, 2.772, -3.921], [-3.921, -1.386, -3.921], [-7.841, -6.931, -3.921], [-7.841, 4.158, -3.921], [-3.921, -6.931, -3.921], [-7.841, -1.386, -3.921], [-3.921, -5.545, -1.96], [-3.921, 0.0, -1.96], [-7.841, 0.0, -1.96], [-11.762, -5.545, -1.96], [-7.841, -5.545, -1.96], [-1.96, 1.386, -1.96], [-5.881, -4.158, -1.96], [-9.802, -4.158, -1.96], [-1.96, -4.158, -1.96], [-5.881, 1.386, -1.96], [-1.96, -2.772, 0.0], [-5.881, -8.317, 0.0], [-5.881, 2.772, 0.0], [-9.802, -2.772, 0.0], [-5.881, -2.772, 0.0], [-3.921, -6.931, 0.0], [-3.921, -1.386, 0.0], [-7.841, -1.386, 0.0], [-7.841, 4.158, 0.0], [-7.841, -6.931, 0.0], [-11.762, -5.545, 1.96], [-3.921, -5.545, 1.96], [-7.841, -5.545, 1.96], [-7.841, 0.0, 1.96], [-3.921, 0.0, 1.96], [-1.96, -4.158, 1.96], [-1.96, 1.386, 1.96], [-5.881, 1.386, 1.96], [-9.802, -4.158, 1.96], [-5.881, -4.158, 1.96], [-9.802, -2.772, 3.921], [-1.96, -2.772, 3.921], [-5.881, -2.772, 3.921], [-5.881, 2.772, 3.921], [-5.881, -8.317, 3.921], [-7.841, 4.158, 3.921], [-3.921, -6.931, 3.921], [-7.841, -6.931, 3.921], [-7.841, -1.386, 3.921], [-3.921, -1.386, 3.921], [-7.839, 0.035, 5.858], [0.026, -0.067, 5.941], [-3.922, -0.033, 5.9], [-7.852, -5.519, 5.846], [-3.934, -5.524, 5.902], [-9.823, -4.159, 5.851], [-1.963, -4.143, 5.919], [-5.891, -4.152, 5.884], [-5.864, 1.391, 5.906], [-1.941, 1.281, 5.779], [-7.821, -7.008, 7.705], [-9.801, -2.683, 7.728], [-5.876, -8.417, 7.66], [-5.894, -2.687, 7.783], [-3.881, -1.412, 7.886], [-3.996, -6.959, 7.838], [-7.846, -1.3, 7.827], [-7.811, 4.113, 7.979], [-1.935, -2.814, 7.941], [-5.856, 2.719, 7.928], [-9.858, -4.111, 9.602], [-1.961, 1.221, 9.584], [-7.203, -5.883, 9.699], [-7.782, 0.008, 9.864], [-5.944, -3.657, 9.957], [-5.756, 1.314, 9.932], [-3.862, -0.175, 9.976], [-7.794, 5.475, 10.016], [-4.722, -6.06, 10.017], [-1.793, -3.967, 10.104], [-6.835, -7.876, 11.012], [-7.988, -4.326, 11.018], [-3.226, -8.06, 11.078], [-3.984, -4.262, 11.058], [-8.285, 2.954, 11.884], [-3.88, -1.887, 11.899], [-7.364, -1.184, 11.904], [-4.982, 2.264, 12.13], [-5.394, -9.736, 12.142], [-2.814, -5.913, 12.217], [-9.792, -4.764, 12.253], [-6.337, -5.265, 12.327], [-7.812, 5.217, 12.305], [-5.936, -3.017, 12.336], [-4.975, -7.116, 12.383], [-3.508, 0.394, 12.522], [-8.327, -6.51, 12.571], [-6.884, 1.131, 12.602], [-9.299, -2.353, 12.612], [-2.384, -3.696, 12.657], [-3.558, -9.072, 13.306], [-6.914, -8.412, 13.365], [-5.493, -0.773, 13.428], [-1.991, -1.419, 13.441], [-6.446, 3.417, 13.454], [-4.463, -4.902, 13.491], [-8.839, -0.064, 13.501], [-7.934, -4.221, 13.531], [-4.058, -2.646, 14.238], [-5.024, 1.466, 14.28], [-8.438, 2.201, 14.265], [-7.466, -1.982, 14.26], [-3.096, -6.846, 14.284], [-1.599, 0.782, 14.311], [-6.496, -6.174, 14.356], [-9.959, -5.466, 14.347], [-8.522, -7.302, 15.027], [-3.611, -0.362, 14.993], [-7.006, 0.333, 15.016], [-6.052, -3.826, 15.009], [-5.077, -7.993, 15.032], [-2.602, -4.521, 15.022], [-8.031, 4.492, 15.034], [-9.505, -3.131, 15.036], [-3.162, 1.923, 15.819], [-2.183, -2.244, 15.814], [-3.662, -9.857, 15.827], [-6.585, 2.606, 15.839], [-5.614, -1.553, 15.824], [-9.05, -0.87, 15.836], [-4.634, -5.713, 15.846], [-8.073, -5.028, 15.852], [-3.219, -7.583, 16.626], [-8.599, 1.426, 16.616], [-10.08, -6.216, 16.668], [-7.622, -2.726, 16.599], [-5.167, 0.729, 16.628], [-6.646, -6.904, 16.661], [-4.187, -3.416, 16.593], [-1.748, 0.029, 16.644], [-2.77, -5.303, 17.396], [-8.172, 3.7, 17.42], [-9.64, -3.914, 17.392], [-7.182, -0.454, 17.402], [-4.733, 3.002, 17.425], [-6.201, -4.602, 17.385], [-3.752, -1.151, 17.404], [-5.23, -8.77, 17.401], [-2.333, -3.026, 18.193], [-3.812, -10.65, 18.201], [-9.192, -1.635, 18.192], [-6.745, 1.827, 18.208], [-8.218, -5.804, 18.204], [-5.762, -2.328, 18.186], [-3.317, 1.126, 18.2], [-4.788, -6.488, 18.2], [-4.342, -4.204, 18.969], [-1.899, -0.754, 19.012], [-3.368, -8.366, 18.981], [-8.753, 0.651, 18.985], [-6.316, 4.092, 19.024], [-7.778, -3.512, 18.974], [-5.323, -0.05, 18.985], [-6.798, -7.688, 19.009], [-2.922, -6.079, 19.752], [-8.323, 2.914, 19.801], [-9.788, -4.694, 19.738], [-7.341, -1.222, 19.753], [-4.887, 2.212, 19.807], [-6.356, -5.384, 19.737], [-3.905, -1.925, 19.771], [-5.382, -9.554, 19.765]]}}, {"contact_face": "(101)", "contact_strains_percent": [5.9, -1.2], "area_angstrom2": 43.5, "formula": "Ge23Ni46Si25V14", "electron_barrier_eV": 0.5, "hole_barrier_eV": 0.53, "interface_energy_J_per_m2": 0.13, "rough_electron_barriers_at_the_semiconductors_upper_and_lower_faces_from_the_field_in_its_middle_eV": [0.62, 0.38], "depth_of_the_deepest_atom_whose_bonding_differs_from_the_bulks_angstrom": 4.0, "k_mesh": [4, 4, 1], "largest_force_eV_per_angstrom": 0.058, "relaxation_settled": true, "thickest_mixed_layer_angstrom": 2.0, "contact_atoms": 60, "contact_atoms_over_3.6_angstrom_from_the_semiconductors": 32, "structure_from_the_learned_potential": {"lattice_angstrom": [[3.921, 5.545, 0.0], [-3.921, 5.545, 0.0], [-2.541, 0.299, 36.945]], "species": ["Ni", "Ni", "Ni", "V", "V", "V", "Ni", "Ni", "Ni", "Ni", "Ni", "Ni", "Ni", "Ni", "Ni", "Si", "Si", "Ge", "Ge", "V", "Ni", "Ge", "Si", "Si", "Si", "Ge", "Ge", "Si", "Si", "Ge", "Ge", "Si", "Si", "Ge", "Ge", "Si", "Si", "Ge", "Ge", "Si", "Si", "Ge", "Ge", "Si", "Si", "Ge", "Ge", "Si", "Si", "Ge", "Ge", "Si", "Si", "Ge", "Ge", "Ge", "Ge", "Si", "Si", "Si", "Ge", "V", "Ni", "Ge", "Si", "Si", "Ni", "Ni", "Si", "Ni", "Ni", "Ni", "Ni", "Ni", "Ni", "V", "V", "V", "Ni", "Ni", "Ni", "Ni", "Ni", "Ni", "Ni", "Ni", "Ni", "V", "V", "V", "Ni", "Ni", "Ni", "Ni", "Ni", "Ni", "Ni", "Ni", "Ni", "V", "V", "V", "Ni", "Ni", "Ni", "Ni", "Ni", "Ni"], "cartesian_positions_angstrom": [[-3.543, 6.118, -14.815], [0.378, 4.275, -14.811], [0.387, 7.98, -14.819], [-1.928, 7.96, -14.054], [-1.919, 4.293, -14.017], [1.998, 6.127, -14.025], [-0.335, 9.808, -13.331], [-0.364, 6.151, -13.35], [-0.345, 2.408, -13.323], [1.303, 4.27, -12.497], [-2.652, 6.127, -12.462], [1.314, 8.003, -12.437], [-1.084, 7.943, -11.668], [-1.1, 4.394, -11.66], [2.907, 6.049, -11.621], [0.617, 6.137, -11.355], [0.413, 9.726, -11.206], [0.312, 2.536, -11.113], [-1.816, 6.257, -10.049], [1.872, 4.255, -9.964], [0.037, 8.163, -9.424], [3.273, 6.369, -9.26], [0.551, 6.03, -8.986], [-1.915, 8.229, -7.973], [1.925, 8.136, -8.078], [-0.034, 4.04, -7.796], [-0.098, 9.885, -7.847], [-3.926, 5.597, -5.837], [0.033, 5.516, -5.893], [-1.922, 6.927, -5.912], [1.941, 6.98, -5.92], [-1.96, 8.317, -3.921], [-1.96, 2.772, -3.921], [0.0, 9.703, -3.921], [0.0, 4.158, -3.921], [0.0, 0.0, -1.96], [0.0, 5.545, -1.96], [-1.96, 6.931, -1.96], [1.96, 6.931, -1.96], [-1.96, 8.317, 0.0], [-1.96, 2.772, 0.0], [0.0, 9.703, 0.0], [0.0, 4.158, 0.0], [-3.921, 5.545, 1.96], [0.0, 5.545, 1.96], [-1.96, 6.931, 1.96], [1.96, 6.931, 1.96], [1.96, 2.772, 3.921], [-1.96, 2.772, 3.921], [0.0, 9.703, 3.921], [0.0, 4.158, 3.921], [-3.914, 5.572, 5.842], [0.003, 5.585, 5.839], [-1.961, 6.965, 5.92], [1.963, 6.991, 5.946], [-0.149, 4.324, 7.835], [-0.152, 9.813, 7.811], [-1.944, 8.176, 8.024], [1.925, 8.238, 8.093], [-0.516, 5.99, 9.588], [2.97, 6.152, 9.134], [0.255, 2.777, 9.762], [0.034, 8.164, 9.488], [-2.745, 6.179, 10.847], [-2.0, 2.789, 10.79], [1.268, 4.79, 10.98], [-0.995, 4.673, 11.406], [-1.057, 0.822, 11.474], [-1.248, 8.345, 11.48], [0.534, 2.741, 12.224], [-3.427, 4.236, 11.993], [0.439, 6.825, 11.784], [-1.712, 6.469, 13.013], [2.21, 4.557, 13.046], [-1.749, 2.722, 13.063], [-0.142, 4.632, 13.764], [-0.127, 0.837, 13.782], [-0.158, 8.254, 13.866], [1.447, 2.731, 14.538], [-2.46, 4.581, 14.494], [1.462, 6.423, 14.503], [-0.879, 6.422, 15.296], [3.05, 4.577, 15.31], [-0.865, 2.734, 15.282], [-3.213, 6.42, 16.045], [0.705, 4.582, 16.034], [0.722, 8.272, 16.051], [2.318, 6.43, 16.804], [-1.601, 4.57, 16.807], [-1.603, 8.275, 16.825], [-3.897, 4.576, 17.589], [0.021, 2.73, 17.577], [0.02, 6.425, 17.582], [-2.311, 6.426, 18.337], [1.608, 4.578, 18.329], [-2.312, 2.729, 18.338], [-0.729, 0.881, 19.077], [-0.728, 4.576, 19.082], [-0.726, 8.272, 19.09], [0.892, 6.422, 19.86], [-3.028, 4.576, 19.86], [0.893, 2.731, 19.861], [2.514, 4.578, 20.63], [-1.409, 2.726, 20.625], [-1.404, 6.426, 20.636], [0.17, 0.878, 21.351], [0.166, 4.581, 21.366], [0.174, 8.275, 21.372]]}, "structure_relaxed_in_r2scan": {"lattice_angstrom": [[3.921, 5.545, 0.0], [-3.921, 5.545, 0.0], [-2.543, 0.316, 36.937]], "species": ["Ni", "Ni", "Ni", "V", "V", "V", "Ni", "Ni", "Ni", "Ni", "Ni", "Ni", "Ni", "Ni", "Ni", "Si", "Si", "Ge", "Ge", "V", "Ni", "Ge", "Si", "Si", "Si", "Ge", "Ge", "Si", "Si", "Ge", "Ge", "Si", "Si", "Ge", "Ge", "Si", "Si", "Ge", "Ge", "Si", "Si", "Ge", "Ge", "Si", "Si", "Ge", "Ge", "Si", "Si", "Ge", "Ge", "Si", "Si", "Ge", "Ge", "Ge", "Ge", "Si", "Si", "Si", "Ge", "V", "Ni", "Ge", "Si", "Si", "Ni", "Ni", "Si", "Ni", "Ni", "Ni", "Ni", "Ni", "Ni", "V", "V", "V", "Ni", "Ni", "Ni", "Ni", "Ni", "Ni", "Ni", "Ni", "Ni", "V", "V", "V", "Ni", "Ni", "Ni", "Ni", "Ni", "Ni", "Ni", "Ni", "Ni", "V", "V", "V", "Ni", "Ni", "Ni", "Ni", "Ni", "Ni"], "cartesian_positions_angstrom": [[-3.537, 6.111, -14.806], [0.387, 4.265, -14.807], [0.39, 7.961, -14.81], [-1.918, 7.949, -14.042], [-1.908, 4.281, -14.019], [2.007, 6.123, -14.018], [-0.328, 9.798, -13.335], [-0.377, 6.122, -13.349], [-0.36, 2.416, -13.332], [1.317, 4.261, -12.486], [-2.648, 6.112, -12.445], [1.316, 8.008, -12.422], [-1.071, 7.924, -11.654], [-1.102, 4.394, -11.616], [2.897, 6.057, -11.619], [0.612, 6.129, -11.364], [0.381, 9.727, -11.209], [0.307, 2.516, -11.146], [-1.832, 6.28, -10.026], [1.82, 4.232, -9.929], [0.035, 8.206, -9.356], [3.164, 6.368, -9.26], [0.542, 6.067, -8.972], [-1.882, 8.245, -7.934], [1.94, 8.146, -8.043], [-0.009, 4.044, -7.801], [-0.09, 9.94, -7.854], [-3.918, 5.602, -5.827], [0.036, 5.511, -5.886], [-1.916, 6.927, -5.905], [1.943, 6.98, -5.915], [-1.96, 8.317, -3.921], [-1.96, 2.772, -3.921], [0.0, 9.703, -3.921], [0.0, 4.158, -3.921], [0.0, 0.0, -1.96], [0.0, 5.545, -1.96], [-1.96, 6.931, -1.96], [1.96, 6.931, -1.96], [-1.96, 8.317, 0.0], [-1.96, 2.772, 0.0], [0.0, 9.703, 0.0], [0.0, 4.158, 0.0], [-3.921, 5.545, 1.96], [0.0, 5.545, 1.96], [-1.96, 6.931, 1.96], [1.96, 6.931, 1.96], [1.96, 2.772, 3.921], [-1.96, 2.772, 3.921], [0.0, 9.703, 3.921], [0.0, 4.158, 3.921], [-3.904, 5.557, 5.829], [0.019, 5.586, 5.833], [-1.958, 6.958, 5.915], [1.982, 6.991, 5.95], [-0.131, 4.293, 7.808], [-0.116, 9.806, 7.809], [-1.957, 8.187, 7.995], [1.98, 8.17, 8.127], [-0.488, 5.946, 9.561], [3.021, 6.13, 9.146], [0.261, 2.791, 9.791], [0.001, 8.125, 9.434], [-2.741, 6.203, 10.837], [-2.026, 2.802, 10.759], [1.252, 4.796, 11.024], [-1.011, 4.689, 11.411], [-1.059, 0.834, 11.493], [-1.247, 8.377, 11.474], [0.531, 2.762, 12.237], [-3.425, 4.269, 12.028], [0.426, 6.842, 11.749], [-1.716, 6.487, 13.019], [2.202, 4.563, 13.066], [-1.768, 2.729, 13.045], [-0.166, 4.626, 13.762], [-0.14, 0.849, 13.783], [-0.166, 8.258, 13.864], [1.448, 2.737, 14.562], [-2.47, 4.594, 14.5], [1.45, 6.424, 14.503], [-0.884, 6.433, 15.302], [3.054, 4.577, 15.32], [-0.865, 2.745, 15.27], [-3.218, 6.424, 16.036], [0.699, 4.592, 16.026], [0.724, 8.282, 16.046], [2.321, 6.44, 16.808], [-1.598, 4.578, 16.819], [-1.597, 8.281, 16.836], [-3.892, 4.581, 17.595], [0.025, 2.738, 17.575], [0.026, 6.432, 17.587], [-2.307, 6.428, 18.337], [1.61, 4.584, 18.328], [-2.309, 2.731, 18.339], [-0.735, 0.888, 19.07], [-0.733, 4.581, 19.078], [-0.73, 8.278, 19.086], [0.89, 6.426, 19.861], [-3.031, 4.583, 19.857], [0.889, 2.736, 19.857], [2.516, 4.581, 20.636], [-1.408, 2.731, 20.632], [-1.403, 6.431, 20.645], [0.17, 0.887, 21.344], [0.172, 4.582, 21.362], [0.174, 8.283, 21.364]]}}, {"contact_face": "(103)", "contact_strains_percent": [4.1, -5.6], "area_angstrom2": 43.5, "formula": "Ge26Ni44Si26V11", "electron_barrier_eV": 0.62, "hole_barrier_eV": 0.41, "interface_energy_J_per_m2": 0.06, "rough_electron_barriers_at_the_semiconductors_upper_and_lower_faces_from_the_field_in_its_middle_eV": [0.54, 0.7], "k_mesh": [4, 4, 1], "largest_force_eV_per_angstrom": 0.055, "relaxation_settled": true, "thickest_mixed_layer_angstrom": 1.9, "contact_atoms": 55, "contact_atoms_over_3.6_angstrom_from_the_semiconductors": 26, "structure_from_the_learned_potential": {"lattice_angstrom": [[3.921, 5.545, 0.0], [-3.921, 5.545, 0.0], [-1.376, -3.988, 37.938]], "species": ["Ni", "Ni", "Ni", "Ni", "Ni", "Ni", "V", "Si", "Ni", "Ni", "Ni", "Ni", "Ni", "Ni", "Si", "Ge", "Ge", "Ge", "Si", "Si", "Ge", "Si", "Si", "Ge", "Ge", "Si", "Si", "Ge", "Ge", "Si", "Si", "Ge", "Ge", "Si", "Si", "Ge", "Ge", "Si", "Si", "Ge", "Ge", "Si", "Si", "Ge", "Ge", "Si", "Si", "Ge", "Ge", "Si", "Si", "Ge", "Ge", "Si", "Si", "Ge", "Ge", "Ge", "Ge", "Si", "Si", "Ni", "Ni", "Ge", "Si", "Ge", "Ni", "Ni", "Si", "Ni", "Ni", "Ni", "Ni", "V", "V", "Ni", "Ni", "Ni", "Ni", "Ni", "Ni", "V", "V", "Ni", "Ni", "Ni", "Ni", "Ni", "Ni", "V", "V", "Ni", "Ni", "Ni", "Ni", "Ni", "Ni", "V", "V", "Ni", "Ni", "Ni", "Ni", "Ni", "Ni", "V", "V"], "cartesian_positions_angstrom": [[0.251, 7.215, -15.238], [2.174, 4.472, -15.229], [-1.796, 3.273, -14.711], [0.125, 0.534, -14.677], [-1.853, 7.617, -14.295], [0.071, 4.938, -14.197], [0.017, 9.24, -13.867], [1.891, 6.454, -13.815], [-0.01, 2.618, -13.303], [-2.126, 5.261, -13.109], [1.932, 4.052, -12.686], [-0.13, 6.943, -12.627], [3.444, 6.064, -12.167], [1.862, 8.252, -12.146], [-2.34, 7.311, -12.021], [-0.368, 4.408, -11.838], [0.064, 9.44, -11.393], [1.956, 7.029, -10.101], [0.048, 5.571, -9.794], [3.887, 5.577, -9.71], [-1.947, 6.888, -9.686], [1.969, 8.307, -7.97], [1.958, 2.792, -7.805], [0.006, 4.158, -7.852], [-0.002, 9.691, -7.788], [-3.924, 5.554, -5.862], [0.007, 5.547, -5.888], [-1.956, 6.924, -5.869], [1.964, 6.956, -5.936], [-1.96, 8.317, -3.921], [-1.96, 2.772, -3.921], [0.0, 9.703, -3.921], [0.0, 4.158, -3.921], [0.0, 0.0, -1.96], [0.0, 5.545, -1.96], [-1.96, 6.931, -1.96], [1.96, 6.931, -1.96], [-1.96, 8.317, 0.0], [-1.96, 2.772, 0.0], [0.0, 9.703, 0.0], [0.0, 4.158, 0.0], [-3.921, 5.545, 1.96], [0.0, 5.545, 1.96], [-1.96, 6.931, 1.96], [1.96, 6.931, 1.96], [1.96, 2.772, 3.921], [-1.96, 2.772, 3.921], [0.0, 9.703, 3.921], [0.0, 4.158, 3.921], [-3.929, 5.556, 5.875], [0.007, 5.533, 5.906], [-1.957, 6.913, 5.884], [1.956, 6.936, 5.878], [1.943, 8.346, 7.818], [-1.97, 8.319, 7.826], [-0.021, 9.7, 7.811], [-0.003, 4.148, 7.878], [1.997, 6.907, 9.707], [-1.824, 7.174, 9.92], [-0.04, 5.397, 9.961], [-0.092, 10.706, 9.981], [0.034, 1.561, 11.137], [-2.098, 5.252, 11.203], [2.362, 4.047, 11.528], [0.537, 7.019, 11.842], [-1.481, 3.154, 11.922], [0.276, 4.799, 12.179], [-1.602, 7.446, 12.446], [-3.304, 6.005, 12.997], [0.267, 8.939, 13.088], [2.248, 6.089, 13.156], [0.089, 2.556, 13.551], [-1.664, 4.78, 13.752], [2.002, 3.814, 14.203], [0.08, 6.5, 14.299], [1.955, 8.081, 14.782], [-0.015, 10.718, 14.883], [-2.132, 6.948, 15.01], [-0.043, 4.181, 15.322], [-0.197, 8.457, 15.71], [1.803, 5.758, 15.741], [-0.226, 1.809, 16.212], [-2.178, 4.548, 16.267], [1.68, 3.381, 16.731], [-0.33, 6.196, 16.714], [3.546, 5.005, 17.267], [1.585, 7.78, 17.225], [-2.42, 6.616, 17.697], [-0.437, 3.822, 17.739], [1.432, 5.433, 18.221], [-0.508, 8.214, 18.237], [-0.585, 1.5, 18.731], [-2.535, 4.268, 18.747], [1.316, 3.099, 19.232], [-0.664, 5.88, 19.206], [3.19, 4.704, 19.717], [1.227, 7.475, 19.713], [-0.79, 3.532, 20.219], [-2.766, 6.314, 20.214], [1.09, 5.146, 20.72], [-0.852, 7.906, 20.738], [-0.958, 1.2, 21.216], [-2.886, 3.97, 21.228], [0.959, 2.809, 21.698], [-1.02, 5.578, 21.687], [0.854, 7.149, 22.252], [2.86, 4.427, 22.184]]}, "structure_relaxed_in_r2scan": {"lattice_angstrom": [[3.921, 5.545, 0.0], [-3.921, 5.545, 0.0], [-1.37, -3.974, 37.939]], "species": ["Ni", "Ni", "Ni", "Ni", "Ni", "Ni", "V", "Si", "Ni", "Ni", "Ni", "Ni", "Ni", "Ni", "Si", "Ge", "Ge", "Ge", "Si", "Si", "Ge", "Si", "Si", "Ge", "Ge", "Si", "Si", "Ge", "Ge", "Si", "Si", "Ge", "Ge", "Si", "Si", "Ge", "Ge", "Si", "Si", "Ge", "Ge", "Si", "Si", "Ge", "Ge", "Si", "Si", "Ge", "Ge", "Si", "Si", "Ge", "Ge", "Si", "Si", "Ge", "Ge", "Ge", "Ge", "Si", "Si", "Ni", "Ni", "Ge", "Si", "Ge", "Ni", "Ni", "Si", "Ni", "Ni", "Ni", "Ni", "V", "V", "Ni", "Ni", "Ni", "Ni", "Ni", "Ni", "V", "V", "Ni", "Ni", "Ni", "Ni", "Ni", "Ni", "V", "V", "Ni", "Ni", "Ni", "Ni", "Ni", "Ni", "V", "V", "Ni", "Ni", "Ni", "Ni", "Ni", "Ni", "V", "V"], "cartesian_positions_angstrom": [[0.253, 7.213, -15.234], [2.18, 4.475, -15.214], [-1.788, 3.264, -14.702], [0.117, 0.564, -14.653], [-1.855, 7.608, -14.289], [0.061, 4.956, -14.211], [0.004, 9.23, -13.865], [1.895, 6.467, -13.81], [0.001, 2.658, -13.283], [-2.15, 5.251, -13.117], [1.95, 4.088, -12.68], [-0.117, 6.963, -12.625], [3.43, 6.121, -12.14], [1.869, 8.268, -12.118], [-2.328, 7.323, -12.023], [-0.393, 4.433, -11.84], [0.053, 9.468, -11.394], [1.977, 7.03, -10.075], [0.072, 5.576, -9.772], [3.893, 5.56, -9.658], [-1.948, 6.867, -9.676], [1.972, 8.308, -7.953], [1.956, 2.777, -7.786], [0.009, 4.151, -7.838], [-0.011, 9.674, -7.756], [-3.922, 5.548, -5.849], [0.008, 5.542, -5.885], [-1.958, 6.917, -5.862], [1.966, 6.948, -5.932], [-1.96, 8.317, -3.921], [-1.96, 2.772, -3.921], [0.0, 9.703, -3.921], [0.0, 4.158, -3.921], [0.0, 0.0, -1.96], [0.0, 5.545, -1.96], [-1.96, 6.931, -1.96], [1.96, 6.931, -1.96], [-1.96, 8.317, 0.0], [-1.96, 2.772, 0.0], [0.0, 9.703, 0.0], [0.0, 4.158, 0.0], [-3.921, 5.545, 1.96], [0.0, 5.545, 1.96], [-1.96, 6.931, 1.96], [1.96, 6.931, 1.96], [1.96, 2.772, 3.921], [-1.96, 2.772, 3.921], [0.0, 9.703, 3.921], [0.0, 4.158, 3.921], [-3.936, 5.558, 5.863], [0.006, 5.53, 5.888], [-1.959, 6.904, 5.872], [1.95, 6.939, 5.871], [1.927, 8.356, 7.797], [-1.982, 8.304, 7.807], [-0.046, 9.713, 7.802], [-0.004, 4.151, 7.851], [1.974, 6.925, 9.706], [-1.758, 7.171, 9.918], [-0.027, 5.394, 9.904], [-0.09, 10.705, 9.976], [0.034, 1.572, 11.102], [-2.098, 5.266, 11.198], [2.402, 4.102, 11.578], [0.528, 7.033, 11.845], [-1.523, 3.149, 11.899], [0.269, 4.817, 12.139], [-1.601, 7.467, 12.402], [-3.308, 6.02, 12.989], [0.272, 8.896, 13.151], [2.22, 6.086, 13.167], [0.082, 2.592, 13.504], [-1.655, 4.774, 13.723], [1.989, 3.818, 14.22], [0.057, 6.49, 14.311], [1.977, 8.058, 14.805], [-0.019, 10.729, 14.881], [-2.147, 6.945, 14.993], [-0.067, 4.161, 15.318], [-0.197, 8.46, 15.696], [1.79, 5.756, 15.747], [-0.223, 1.794, 16.233], [-2.187, 4.543, 16.27], [1.674, 3.384, 16.73], [-0.338, 6.195, 16.709], [3.535, 4.992, 17.271], [1.578, 7.774, 17.236], [-2.42, 6.616, 17.704], [-0.44, 3.827, 17.733], [1.428, 5.435, 18.233], [-0.511, 8.214, 18.246], [-0.583, 1.501, 18.737], [-2.536, 4.277, 18.747], [1.316, 3.1, 19.23], [-0.66, 5.881, 19.215], [3.189, 4.715, 19.72], [1.226, 7.476, 19.724], [-0.79, 3.544, 20.216], [-2.768, 6.32, 20.216], [1.097, 5.15, 20.737], [-0.856, 7.912, 20.745], [-0.95, 1.21, 21.231], [-2.876, 3.981, 21.243], [0.952, 2.807, 21.696], [-1.009, 5.593, 21.692], [0.84, 7.166, 22.248], [2.865, 4.438, 22.178]]}}], "notes_on_the_results": {"notes": ["in 2 of its 3 cells the two crystals have mixed, so the interface isn't abrupt: the barrier there is that of the mixed layer found, and not of the contact's own crystal and face, and the interface energy includes the heat of that reaction, as far as this thin cell and short search let it go", "the search could add or remove atoms at the chemical potentials given, as if from a reservoir, and the interface energy includes what that gained; had the two crystals been their only source, with pure elements left over, the same cells would give 0.42 J/m², or less if those elements reacted in turn"]}, "run_times": ["structure search with the learned potential PET-MAD, 5 runs (107 to 253 atoms): 655 to 1,521 s each on 16 vCPUs (AMD EPYC).", "r²SCAN relaxation in our DFT code (253 atoms): 446 s on 60 vCPUs (AMD EPYC).", "r²SCAN single point in our DFT code (253 atoms): 1,449 s on 60 vCPUs (AMD EPYC).", "r²SCAN relaxation in our DFT code, 2 runs (107 to 108 atoms): 79 to 104 s each on 16 vCPUs (AMD EPYC).", "r²SCAN single point in our DFT code, 2 runs (107 to 108 atoms): 181 to 215 s each on 16 vCPUs (Intel Xeon)."]}